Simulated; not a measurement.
{"formula": "MgHfWO6", "space_group": "P4_2nm", "property": "band gap", "method": {"name": "HSE06, without phonons or spin–orbit coupling, but for the values that name the coupling", "program": "dft", "known_error": "In our tests on 25 oxides of early transition metals to which it gave 2 to 4 eV, HSE06 missed the measured gap, mostly an edge of absorption, by 0.4 eV on average, and was usually too wide."}, "notes": ["The change that spin–orbit coupling makes to the gap is from HSE06 made self-consistent with it."], "values": {"band_gap_eV": 3.97, "gap_type": "direct", "valence_top_at": "Γ", "conduction_bottom_at": "Γ", "least_direct_gap_eV": 3.97, "band_gap_with_spin_orbit_eV": 3.92, "least_direct_gap_with_spin_orbit_eV": 3.92}, "structure": {"cell": {"a": 4.739, "c": 9.233}, "sites": [["Mg", "2a", 0, 0, 0], ["Hf", "2a", 0, 0, 0.3316], ["W", "2a", 0, 0, 0.6671], ["O", "4c", 0.1904, 0.1904, 0.5132], ["O", "4c", 0.1922, 0.1922, 0.8213], ["O", "4c", 0.2121, 0.2121, 0.17]], "relaxed_in": "r²SCAN", "starting_structure": "a calculated one from the Alexandria database"}, "ground_state": {"method": "r²SCAN", "program": "dft", "energy_above_hull_meV_per_atom": 66, "band_gap_eV": 2.95, "band_gap_with_spin_orbit_eV": 2.9, "magnetic_order": "none"}, "run_times": {"this_property": ["HSE06 single point with band energies, 2 runs (18 atoms): 14 s (18 k-points, bands at 1 k-point) and 26 s (75 k-points, bands at 6 k-points) on 16 vCPUs (AMD EPYC).", "HSE06+SOC single point with band energies (18 atoms, 18 k-points, bands at 1 k-point): 71 s on 16 vCPUs (AMD EPYC).", "Together these used 30 vCPU-minutes."]}}